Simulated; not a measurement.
{"material": "amorphous Zr₅₁Si₂₉N₂₀", "nominal_atomic_percent": {"N": 20.0, "Si": 29.0, "Zr": 51.0}, "how_its_cells_were_made": "The learned potential PET-MAD-S 1.6 cooled 6 melts of about 100 atoms (starting temperature 3200 to 3800 K) at 70 to 83 K/ps, with its pressure corrected to DFT's, to 45% of their starting temperature, and then to 300 K in a few ps. VASP, in r²SCAN at one k-point, without spin, then relaxed each glass's atoms and volume at 0 K. Springs keep nitrogen atoms from pairing while a cell is hot, so a real melt might lose that nitrogen as gas. So fast a quench leaves more disorder than a real glass has, and the composition may really crystallise or unmix. A quench can leave far fewer Si–N bonds than a sputtered film has.", "cell": "Number 2 of 6. One cell's values scatter about the glass's.", "atoms_in_the_cell": {"N": 20, "Si": 29, "Zr": 51}, "structure": {"method": "A learned potential's quench, relaxed in r²SCAN by VASP.", "cubic_cell_side_angstrom": 11.938, "positions_angstrom": {"N": [[6.73, 3.04, 6.34], [3.75, 2.87, 0.63], [7.13, 4.82, 8.37], [7.93, 3.62, 0.5], [8.19, 7.48, 2.22], [2.58, 7.98, 9.61], [4.99, 9.01, 1.79], [10.52, 0.63, 10.42], [4.58, 5.32, 9.27], [7.49, 0.14, 7.56], [8.91, 1.39, 3.82], [9.01, 3.42, 9.82], [5.86, 9.03, 8.89], [4.8, 11.08, 7.39], [9.8, 0.9, 1.21], [3.65, 10.98, 9.94], [9.91, 1.73, 7.11], [2.6, 5.29, 11.56], [10.68, 11.44, 5.33], [3.86, 2.09, 7.08]], "Si": [[6.24, 6.93, 11.75], [8.52, 7.71, 7.14], [11.83, 5.05, 8.07], [8.55, 6.66, 11.22], [1.33, 10.26, 7.19], [11.06, 6.69, 10.67], [7.69, 10.9, 11.31], [1.55, 1.95, 9.87], [2.47, 6.98, 2.98], [4.52, 3.23, 3.53], [1.26, 3.48, 4.89], [11.14, 8.29, 4.13], [5.61, 0.62, 3.95], [11.78, 2.87, 3.26], [0.13, 4.11, 1.25], [5.99, 0.18, 0.3], [9.24, 5.03, 4.01], [5.75, 2.01, 9.98], [5.81, 5.24, 3.76], [6.49, 7.31, 5.81], [11.84, 8.94, 11.4], [3.57, 8.15, 1.15], [10.0, 9.88, 2.66], [1.82, 11.49, 3.73], [4.22, 7.66, 6.26], [0.83, 5.66, 6.07], [10.34, 9.25, 9.39], [1.64, 11.77, 1.21], [6.62, 10.28, 4.16]], "Zr": [[10.84, 2.44, 9.07], [3.7, 3.68, 10.56], [7.65, 5.03, 6.22], [5.72, 1.01, 6.64], [0.88, 4.5, 10.45], [7.92, 0.06, 2.3], [3.84, 6.77, 10.7], [2.34, 2.36, 2.1], [0.64, 7.89, 8.79], [3.92, 10.53, 5.4], [8.5, 1.68, 11.28], [10.14, 10.89, 0.12], [1.91, 3.21, 7.44], [5.92, 2.7, 1.16], [7.18, 2.77, 4.27], [10.13, 7.51, 1.41], [1.03, 9.27, 2.31], [7.75, 8.75, 9.87], [3.52, 0.79, 11.4], [9.11, 11.6, 8.91], [6.85, 4.49, 10.53], [0.08, 5.69, 3.47], [9.38, 2.87, 2.17], [0.04, 0.73, 6.44], [9.89, 4.44, 11.58], [3.9, 5.12, 1.46], [3.1, 0.38, 8.17], [3.78, 9.27, 8.37], [6.75, 9.9, 6.94], [7.56, 5.49, 1.78], [2.87, 6.04, 7.95], [8.81, 0.32, 5.68], [7.98, 2.54, 8.11], [11.67, 1.64, 0.16], [8.48, 7.96, 4.23], [1.13, 6.65, 0.55], [2.47, 9.7, 11.19], [9.29, 5.53, 8.8], [4.28, 10.97, 2.19], [5.81, 11.23, 9.44], [3.34, 5.24, 4.92], [10.62, 9.68, 6.56], [10.94, 0.36, 3.29], [7.11, 9.03, 1.34], [4.99, 7.96, 3.65], [1.69, 8.15, 5.4], [10.59, 3.6, 5.94], [5.12, 3.8, 7.71], [6.02, 6.81, 8.36], [0.26, 11.25, 9.57], [3.17, 1.59, 5.07]]}}, "density": {"method": "The volume that VASP's r²SCAN gave after the learned potential's quench.", "known_error": "Against 31 measured amorphous metals it was 3% high on average, and its root-mean-square error in a change was 9%.", "g_per_cm3": 5.61}, "resistivity": {"method": "Calculated by the Kubo–Greenwood formula, in r²SCAN without spin, by our plane-wave PAW DFT code, at 500 eV on a shifted 3×3×3 mesh. The formula's delta function is broadened to a half-width of 0.1 eV at 1/e of its height. The conductivity is averaged over the axes. The structure is VASP's relaxed one, with no thermal motion, so the temperature enters only by the Fermi function. Spin–orbit coupling, localisation beyond the cell, and a real sample's impurities, voids and surfaces are left out.", "known_error": "It narrowly missed our bar on 93 measured amorphous metals with under 40% of Mn, Fe and Co. It was about 10% low on average, and the root-mean-square error of the logarithm was 26% (32% among films), against 53% for one constant. By a split made afterwards, the 71 that are based on transition metals give 21% against 28%, with 83% of clearly different pairs in the right order, where our bar is 85%. All ten that measure over 300 µΩ cm came out at 0.4 to 0.7 of that. Only one of the 93 held nitrogen, and none was a boride or phosphide of an early transition metal.", "cautions": ["Some of these results are doubtful; see the notes after them."], "at_300_k_microohm_cm": 238.0, "at_other_broadenings_microohm_cm": {"0.05 eV": 240.0, "0.2 eV": 242.0, "0.4 eV": 233.0}, "notes_on_the_results": {"cautions": ["In this cell, the program found no broadening at which the conductivity is level at 300 K.", "The ten checked alloys that were calculated at over 200 µΩ cm came out at 0.5 to 1.4 of their measured values, and mostly too low."]}}, "density_of_states": {"method": "Our sums over the same levels, in r²SCAN without spin, by our plane-wave PAW DFT code, each broadened by exp(−x²/s²) with s = 0.15 eV, and counting both spins.", "known_error": "It wasn't checked against measurements. A measured Sommerfeld coefficient is larger than the bare one, by the electrons' coupling to vibrations and spins.", "at_the_fermi_level_per_ev_and_atom": 0.43}, "run_times": ["r²SCAN ground state and Kubo–Greenwood sums in our DFT code (100 atoms): 165 s on 16 vCPUs (AMD EPYC)."]}